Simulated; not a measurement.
{"formula": "CeB2O4Cl", "space_group": "P-1", "property": "dielectric response", "method": {"name": "r²SCAN+U (U = 1 eV on Ce) finite displacements for the vibrations and the Born charges, by forces and Berry phases, and HSE06 perturbation theory for the electronic permittivity, at 0 K, in its magnetic order", "program": "dft", "known_error": "In our tests of this method on magnetic insulators in which HSE06 gave a value, most of them with a U, the electronic permittivity was typically 5% from the measured one (12 crystals, whose mean errors reached 10%), and the static one typically 7% (15, many measured at room temperature, whose mean errors reached 21%)."}, "notes": ["Perturbation theory here doesn't take r²SCAN with spin, so the electronic permittivity is HSE06's, on the same structure.", "The indices and the reflectance, at normal incidence, hold well below the gap and above the vibrations, and the polarisability is by Clausius and Mossotti's relation. A single permittivity is a mean over directions, and the single index and the reflectance follow from the mean electronic permittivity. The principal indices are listed lowest first, and the birefringence is their spread.", "Tensors have x along a and y in the plane of a and b, and a Born tensor is that of the atom at its site's listed position, with a row for each direction of the field. An element's sites are numbered in the structure's order.", "The listed frequencies are harmonic, at Γ and transverse, with each degenerate set given once. Stability away from Γ wasn't calculated.", "The remaining notes are on the crystal's structure and ground state.", "In our tests on UO₂, CeO₂ and CeF₃, the gap in r²SCAN+U was about 1 to 3 eV too narrow (against the measured gaps in Chen and Kaltsoyannis, J. Phys. Chem. C 126, 11426, 2022; Lukens et al., Chemical Science, 2023; and Itoh et al., Journal of Luminescence, 2009).", "r²SCAN+U can choose the wrong magnetic order, or give one to a crystal that really has none."], "caution": "The crystal's structure or ground state is in some doubt; see the notes after the results.", "structure": {"cell": {"a": 4.221, "b": 6.601, "c": 8.135, "alpha": 82.23, "beta": 89.12, "gamma": 72.21}, "sites": [["Ce", "2i", 0.2067, 0.0366, 0.2205], ["B", "2i", 0.1691, 0.348, 0.8529], ["B", "2i", 0.4336, 0.4396, 0.1932], ["O", "2i", 0.0956, 0.466, 0.1766], ["O", "2i", 0.1621, 0.1528, 0.9211], ["O", "2i", 0.3689, 0.7615, 0.792], ["O", "2i", 0.4815, 0.3722, 0.8185], ["Cl", "2i", 0.1471, 0.2013, 0.5436]], "relaxed_in": "r²SCAN+U (U = 1 eV on Ce)", "starting_structure": "a measured one from the Crystallography Open Database"}, "values": {"static_permittivity": 10.6, "electronic_permittivity": 3.19, "ionic_permittivity": 7.44, "refractive_index": 1.79, "principal_refractive_indices": [1.76, 1.787, 1.81], "birefringence": 0.05, "reflectance_below_the_gap": 0.08, "electronic_polarisability_Å3_per_formula_unit": 10.8, "static_permittivity_tensor": [[13.5, -0.26, 0.6], [-0.26, 7.76, 1.09], [0.6, 1.09, 10.7]], "electronic_permittivity_tensor": [[3.27, 0.01, -0.02], [0.01, 3.19, -0.02], [-0.02, -0.02, 3.1]], "born_charges_e": [{"site": "Ce", "mean": 4.17, "tensor": [[4.53, -0.04, -0.02], [-0.03, 3.8, 0.08], [0, 0.1, 4.18]]}, {"site": "B1", "mean": 2.49, "tensor": [[2.73, -0.23, -0.15], [0.04, 3.03, -0.41], [-0.23, -0.54, 1.71]]}, {"site": "B2", "mean": 2.35, "tensor": [[2.77, 0.22, 0.04], [-0.11, 3.31, -0.28], [0.16, -0.35, 0.96]]}, {"site": "O1", "mean": -1.84, "tensor": [[-2.37, 0.67, -0.17], [0.77, -2.25, 0.22], [-0.2, 0.27, -0.91]]}, {"site": "O2", "mean": -2.08, "tensor": [[-1.63, -0.27, 0.09], [-0.36, -2.17, 0.22], [0.09, 0.41, -2.44]]}, {"site": "O3", "mean": -2.0, "tensor": [[-2.44, 0.38, -0.05], [0.46, -2.58, 0.23], [-0.07, 0.27, -0.97]]}, {"site": "O4", "mean": -1.81, "tensor": [[-2.39, -0.67, 0.23], [-0.67, -2.26, 0.06], [0.2, 0.07, -0.79]]}, {"site": "Cl", "mean": -1.27, "tensor": [[-1.19, -0.06, 0.03], [-0.09, -0.88, -0.12], [0.05, -0.22, -1.75]]}], "infrared_active_frequencies_cm-1": [82, 130, 133, 139, 182, 191, 208, 230, 332, 345, 395, 627, 651, 657, 720, 740, 1092, 1202, 1225, 1385, 1450], "permittivity_that_each_adds": [1.04, 1.15, 0.67, 1.85, 0.08, 0.61, 0.93, 0.08, 0.09, 0.07, 0.05, 0.09, 0.08, 0.1, 0.03, 0.02, 0.01, 0.21, 0.01, 0.18, 0.08], "other_optical_frequencies_cm-1": [67, 81, 119, 125, 156, 161, 173, 193, 204, 217, 228, 298, 354, 391, 618, 660, 696, 723, 750, 1092, 1203, 1230, 1379, 1460], "highest_polar_longitudinal_frequency_cm-1": 1570}, "ground_state": {"method": "r²SCAN+U", "program": "dft", "energy_above_hull_meV_per_atom": 0, "magnetic_order": "ferromagnetic", "kind_of_order_is_decided_in_this_method": false}, "notes_on_the_results": {"notes": ["Of the 7.44 that the ions add to the mean permittivity, 1.85 comes from the vibration at 139 cm⁻¹ (kinetic energy 37% O, 35% Ce and 19% Cl), 1.15 from that at 130 cm⁻¹ (37% Cl, 29% Ce and 26% O) and 1.04 from that at 82 cm⁻¹ (80% Cl and 11% Ce). The polar vibrations' mean frequency, weighted by what each adds and taken over inverse squares, is 137 cm⁻¹.", "The lowest optical vibration's kinetic energy is 77% Ce and 16% O, and the highest one's 71% B and 29% O.", "The structure's symmetry forbids piezoelectricity.", "For comparison, the crystal was relaxed again and calculated wholly in PBEsol, with a U of 4 eV on Ce. Its volume there is 1.5% smaller. Its gap on the k-mesh is then 3.88 eV. That gives a mean electronic permittivity of 3.55 and a static one of 10.8, with the lowest vibration at 66 cm⁻¹. That relaxation, and any run in PBEsol with phonons or Berry phases, count in this record's times, but not in its values.", "The remaining notes are on the crystal's structure and ground state.", "The magnetic order is undecided, since the lowest states are too close to rank with confidence.", "The gap depends on the order: in r²SCAN+U and on the same k-points, another state, with opposed spins and no net moment, has a gap that is 0.06 eV wider."]}, "run_times": {"this_property": ["r²SCAN+U finite-difference Γ-point phonons with their ground state (16 atoms, 80 k-points, spin-polarised): 24 min on 16 vCPUs (AMD EPYC).", "r²SCAN+U single point with Berry-phase polarisation, 49 runs (16 atoms, 140 k-points, spin-polarised): 86 s to 6.5 min each on 16 vCPUs, summing to 2.2 h.", "HSE06 single point (16 atoms, 24 k-points, spin-polarised): 5.9 min on 16 vCPUs (AMD EPYC).", "HSE06 DFPT permittivity and Born charges with their ground state (16 atoms, 24 k-points, spin-polarised): 19 min on 32 vCPUs (Intel Xeon).", "PBEsol+U single point, 4 runs (16 atoms, spin-polarised): from 15 s (30 k-points, light settings) to 4.1 min (48 k-points) on 4 vCPUs (AMD EPYC), summing to 5.2 min.", "PBEsol+U single point (16 atoms, 180 k-points, spin-polarised): 44 s on 16 vCPUs (AMD EPYC).", "PBEsol+U search for the lowest filling of the orbitals, 2 runs (16 atoms, 18 k-points, spin-polarised, light settings): 14 s to 1.9 min each on 4 vCPUs (AMD EPYC).", "PBEsol+U relaxation (16 atoms, 48 k-points, spin-polarised, 8 steps): 74 s on 16 vCPUs (AMD EPYC).", "PBEsol+U single point with band energies, 2 runs (16 atoms, 180 k-points, spin-polarised): 35 s (bands at 53 k-points) and 45 s (bands at 189 k-points) on 16 vCPUs (AMD EPYC).", "PBEsol+U DFPT Γ-point phonons, permittivity and Born charges with their ground state (16 atoms, 48 k-points, 48-point k-mesh for the field's response in a reduced basis, 320-point k-mesh for the sum of the electric susceptibility, spin-polarised): 19 min on 16 vCPUs (Intel Xeon).", "Together these used 59 vCPU-hours."]}}